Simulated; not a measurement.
{"title": "Selective deposition: RuO₄ [ruthenium tetroxide] on a layer of the inhibitor hexyne [3-hexyne] on bare Cu(111)", "layer": {"each_molecule_binds_by": "hexyne → C₆H₉* + ½ H₂", "molecules_in_the_full_cell": 4, "molecules_per_nm2": 2.7, "note": "The layer is taken as given here, whether or not it would form and last at a process's temperature."}, "notation": "A star marks what is bound to the surface, and an inhibitor's group is written as its formula in square brackets.", "series": [{"series": "Selective deposition: RuO₄ [ruthenium tetroxide] on a layer of hexyne [3-hexyne] on each surface", "what_changes": "the surface"}, {"series": "Selective deposition: each precursor on a layer of hexyne [3-hexyne] on bare Cu(111)", "what_changes": "the precursor"}, {"series": "Selective deposition: RuO₄ [ruthenium tetroxide] on a layer of each inhibitor on bare Cu(111)", "what_changes": "the inhibitor"}], "method": {"slab": "The slab was cut from the bulk crystal, with 4 atomic layers. The lowest 2 are held at the bulk's places. Its pattern was then repeated in a wider cell. Learned potentials proposed the layer's packing. For this record DFT relaxed all but the 54 held atoms of the slab's 168 (Cu₁₀₈C₂₄H₃₆), in a periodic cell of 13.08 by 13.08 Å at 120° (1.48 nm²) that is 25 Å high. Those atoms and that height are the full layer's.", "dft": "Plane-wave PAW DFT, with a cutoff of 540 eV (around which the plane waves fade out), a 2×2 mesh of k-points shifted from Γ by 0.5 and 0.5 of a step, Gaussian smearing of 0.2 eV and a dipole correction. Each gas is one molecule in a box, at the same cutoff. Structures were converged on r²SCAN+rVV10's own forces, to 0.05 eV/Å, or at worst 0.1, unless a doubt says otherwise, by our optimiser, in which a learned potential only chooses the next point. Each energy is then a single point with a search for lower electronic states, magnetic ones included. The values in optB88-vdW and rev-vdW-DF2 are such single points on r²SCAN+rVV10's structures, and not those methods' own minima or saddles.", "search": "The structures were proposed by the potential PET-MAD (PET-MAD-S 1.6, learned from r²SCAN without spin), with D3(BJ) added. For binding, the whole precursor was dropped on the layer from up to 32 starts, and the lowest were briefly annealed with the layer. A reaction's own start counts as bound too, unless the potential's way in to it has a hump that would hinder it. A lower start behind such a hump is noted, or listed as a reaction if it binds by over 1.8 eV. Each search's energies count from the lowest, in DFT, of a few forms of the layer alone, among them any lower one that it had itself made. These reactions were searched, unless a note says otherwise: the sort that is fastest on the clean face and up to two others, at the roomiest places that the layer leaves, and the likeliest of a few sorts of attack on the inhibitor. For each, the precursor was lowered into the layer from up to 32 starts, held with its bonds half made, and annealed. The lowest structures were climbed to saddles, or scanned along those bonds. Where the top was low, the precursor was also drawn back out by stages, to look for a higher point on its way in. DFT then converged the best path's top and its products, but didn't follow the path between them. A saddle has a negative curvature in DFT along the reacting bonds, and may have soft unstable motions besides. Where none was reached, the top is a structure that springs held, without the springs' energy, which can lie above or below the true saddle. Where the way in has a top too, the values are for the one whose free energy at 500 K is estimated to be higher, and each rate takes whichever is higher by its own method and temperature. A second learned potential also annealed some of the best structures, and its structure is used where DFT found that clearly lower. A lower pose or path, or another reaction altogether, may exist.", "warnings": "The optimiser's points go through the program's interface for dynamics, which can warn of a trajectory's energy whenever the search jumps to an unrelated structure. A real change of electronic state at a given structure shows against its single point, and is then listed as a doubt.", "states": "All of these are r²SCAN+rVV10's, unless a key names another method. An atom's number is its place in the cell, and a bonded neighbour is any atom within about 1.3 times the sum of the covalent radii, which at a saddle can be a mere contact. Energies count from the surface before the step, with any arriving gas far away. Atoms' moments are Hirshfeld's. The dipole is the whole cell's, and is positive where its positive end is on top. The room above a site is the mean distance to the inhibitors' nearest heavy atom from points 1.5, 3 and 4.5 Å above it, each counted up to 6 Å. Positions are those of the precursor and the atoms that hold it, with the vacuum along +z.", "rates": "Rates are by transition-state theory, from each named method's energies on r²SCAN+rVV10's structures, with a value for each temperature. The spread is the range of the methods' logarithms. rev-vdW-DF2 and optB88-vdW are close kin, so their agreement shows little. Gases are ideal, with their translation, rigid rotation, symmetry number and spin. Vibrations from the clean face are r²SCAN+rVV10's harmonic ones for the same sort of state without the inhibitor, so they leave out any entropy that crowding takes. Estimated vibrations come from a rule of ours, which turns a gas's rigid motions into soft vibrations and is fitted to calculated ones, so their prefactors are only typical ones. On 919 calculated states, most of them outside that fit, it misses the free energy's thermal part by 12% on average (about 13-fold in a rate at 280 °C), and by far more with bulky ligands, so it's shifted to match a like calculated state where there is one. Every site is taken to cover 0.2 nm², to match the calculated one, to ignore its neighbours and to trap each molecule that strikes it while it's empty. Desorption follows from that by detailed balance. “At once” marks a constant over kT/h, about 10¹³ s⁻¹, where this theory fails and no spread is given. A reaction's rate is how fast an unreacted site is converted for good, if that were its only reaction. A product can fall back until its by-product leaves, or until a further step uses it up, which is assumed to take a second. Only the time that a site spends unreacted is counted, so a rate can exceed that step's. The rate includes the wait for a molecule, so it can't exceed the collisions, and methods that all reach that limit may still differ on the barrier. Tunnelling, other conformers and a weakly bound molecule's free gliding are left out, so the spread isn't the whole error. These are single steps on an ideal face, and not rates of growth."}, "known_errors": ["This method's transition states missed our check against measurements: r²SCAN+rVV10 put 18 of 19, mostly of small molecules on silicon and metals, lower against the gas than experiments do, and was off by 0.38 eV on average (76% of their mean size, or 3.7 decades in a rate at 250 °C), and rev-vdW-DF2 by 0.30 eV (59%). A second check judged r²SCAN+rVV10's mean errors by pass marks that we fixed beforehand. Its measurements are mostly of small molecules, and its desorptions mostly of weakly bound ones, near 200 K. The 55 free-energy barriers to desorption from metals were 22% off, mostly too high, which passes, but is no better than guessing one value for all (rev-vdW-DF2 was 30% off, mostly too low, and misses). Without Au and Ag r²SCAN+rVV10's error is 32%, which would miss. The 31 on bare oxides and graphite were 18% off, which passes (rev-vdW-DF2 was 29% off, and misses). The 20 prefactors of desorption were 1.5 decades off, mostly too high, which only just passes, but is no better than guessing one value for all. The 16 free-energy barriers to a first reaction on metals were 26% off, mostly too low, which misses (rev-vdW-DF2 was 26% off, mostly too low, and misses). The 14 free-energy barriers to a layer's decomposition on metals were 51% off, mostly too high, which misses, and is no better than guessing one value for all (rev-vdW-DF2 was 50% off, and misses). The worst was four times too high, in a perfect layer that left its fragments no free site, and 3 more layers gave no value. The 10 chances that a precursor reacts at a collision were 4.2 decades off, too high in 8, which misses, and is no better than guessing one value for all (rev-vdW-DF2 was 4.0 decades off, too high in 8, and misses). About half of those references are our estimates from the dose that saturates a face, whereas the calculation is for its best site. The 12 chances that H₂ or CH₄ reacts at a collision with a metal were 1.6 decades off, too high in 12, which passes (rev-vdW-DF2 was 1.0 decades off, too high in 10, and passes). The 43 full layers' densities were 27% off, which misses. On metals the outcome was right for 42 of 43 molecules that react on heating, and 18 of 27 that leave whole, which misses. Another 5 of its slowest cases hadn't ended. No rate was checked for a precursor of Mo, Ru or Hf, on a native oxide, or for any precursor on a layer.", "The layer is one packing in a small periodic cell, on an ideal slab, and a missing molecule repeats in every cell. A real layer has a range of gaps, and boundaries and dirt, and can spread aside to make room. A co-reactant can also change it, as by hydrolysing a silane's remaining ligands. So these numbers don't say whether a real film grows. No barrier in a layer has been checked against a measurement.", "Forty cases on layers were searched again, from another seed and with twice the effort. In r²SCAN+rVV10, 76 bound states moved by 0.06 eV on average (5% of the binding), and three were lower by 0.2 to 0.9 eV. 126 reactions' tops moved by 0.15 eV (13% of their mean distance from the gas's level): 12 were lower by 0.2 to 1.3 eV, and 14 higher by 0.2 to 1.0. So the fastest rate at 250 °C moved over a hundredfold on 17 of 75 faces. Both searches share their potentials and their rules for sites, and can miss the same path.", "Outside the rates, energies are electronic ones, extrapolated to no smearing, with no zero-point, thermal or entropy terms and no spin–orbit coupling. They hold for this slab and coverage, and the slab's size wasn't varied for this case.", "These are calculated steps on ideal slabs, and no forecast of whether or where a film grows, even where the methods agree. A rule that we built on such steps called 22 of 50 published cases of selective deposition rightly (44%), where always saying “no selectivity” gets 25."], "on_the_full_layer": {"the_layer_alone": {"room_above_the_roomiest_site_Å": 2.8, "work_function_eV": 3.19, "dipole_e_Å": 1.44}, "binding": {"doubts": ["Some of these results are doubtful; see the notes after them."], "value": {"quantity": "adsorption energy of the whole precursor, which is negative where it binds", "eV": {"r²SCAN+rVV10": -3.48, "optB88-vdW": -2.81, "rev-vdW-DF2": -2.53}, "agreement": "The slab's 3 methods with dispersion agree on the sign, and span 0.95 eV, or 27% of r²SCAN+rVV10's value."}, "held_by": "bonding of its O to the face's Cu and bonding of its Ru to the face's Cu", "shortest_distances_Å": {"its O to the face's Cu": 1.93}, "height_of_its_Ru_above_the_undisturbed_layer's_highest_heavy_atom_Å": -1.6, "bader_charge_of_the_bound_molecule_e": -2.12, "notes_on_the_results": {"doubts": ["The search moved inhibitors by up to 3.8 Å across the face, and the energies include that. No barrier to those moves was calculated, so the layer may block more than this shows."]}}, "reactions": [{"sort": "scission of its Ru–O bond", "equation": "RuO₄ → RuO₃* + O*", "outcome": "DFT converged a saddle, which in the learned potential leads from the whole precursor to the products.", "doubts": ["Some of these results are doubtful; see the notes after them."], "values": [{"quantity": "energy of the saddle, from the layer and the gas apart", "eV": {"r²SCAN+rVV10": -2.97, "optB88-vdW": -2.19, "rev-vdW-DF2": -1.97}, "agreement": "The slab's 3 methods with dispersion agree on the sign, and span 1.00 eV, or 34% of r²SCAN+rVV10's value."}, {"quantity": "barrier, from the bound precursor to the saddle", "eV": {"r²SCAN+rVV10": 0.51, "optB88-vdW": 0.63, "rev-vdW-DF2": 0.56}, "agreement": "The slab's 3 methods with dispersion span 0.12 eV, or 24% of r²SCAN+rVV10's value."}, {"quantity": "that top less the same reaction's on the clean face, each from its own reactants apart, in its own cell and at its own best site, which needn't be the same one", "eV": {"r²SCAN+rVV10": -0.16, "optB88-vdW": -0.29, "rev-vdW-DF2": -0.17}, "agreement": "The slab's 3 methods with dispersion agree on the sign, and span 0.13 eV, or 81% of r²SCAN+rVV10's value."}, {"quantity": "reaction energy with all the products on the surface, from the layer and the gas apart", "eV": {"r²SCAN+rVV10": -3.18, "optB88-vdW": -2.42, "rev-vdW-DF2": -2.19}, "agreement": "The slab's 3 methods with dispersion agree on the sign, and span 0.99 eV, or 31% of r²SCAN+rVV10's value."}], "states": [{"state": "the reaction's top", "energy_eV": -2.97, "lengths_Å": {"Ru169–O171": 2.53, "Ru169–Cu93": 2.58, "O171–Cu102": 1.92}, "height_of_its_Ru_above_the_undisturbed_layer's_highest_heavy_atom_Å": -2.0, "bonded_neighbours_Å": {"Cu93": "O170 1.95, 9 Cu at 2.34 to 2.64, Ru169 2.58", "Cu102": "O171 1.92, 9 Cu at 2.49 to 2.58", "Ru169": "O172 1.70, O173 1.87, O170 1.90, Cu93 2.58, Cu97 2.60, Cu92 2.73", "O171": "Cu98 1.91, Cu102 1.92, Cu97 1.96"}, "bader_charges_e": {"Cu93": 0.18, "Cu102": 0.22, "Ru169": 1.45, "O171": -1.06}, "moments_muB": {"cell": 1.34, "Cu93": 0.02, "Cu102": 0.0, "Ru169": 0.89, "O171": 0.03}, "work_function_eV": 3.75, "dipole_e_Å": 0.98}, {"state": "the products on the surface", "energy_eV": -3.18, "lengths_Å": {"Ru169–O171": 3.45, "Ru169–Cu93": 2.71, "O171–Cu102": 1.87}, "height_of_its_Ru_above_the_undisturbed_layer's_highest_heavy_atom_Å": -1.9, "bonded_neighbours_Å": {"Cu93": "O170 1.93, 9 Cu at 2.44 to 2.67, Ru169 2.71", "Cu102": "O171 1.87, 9 Cu at 2.46 to 2.65", "Ru169": "O172 1.70, O170 1.79, O173 1.92, Cu92 2.50, Cu93 2.71, Cu97 2.89", "O171": "Cu102 1.87, Cu98 1.88, Cu97 1.92"}, "bader_charges_e": {"Cu93": 0.21, "Cu102": 0.23, "Ru169": 1.37, "O171": -1.04}, "moments_muB": {"cell": 0.99, "Cu93": 0.01, "Cu102": 0.0, "Ru169": 0.6, "O171": 0.0}, "work_function_eV": 3.77, "dipole_e_Å": 0.96}], "positions_Å": {"the reaction's top": "Cu88 5.03 3.77 12.22; Cu92 5.06 1.28 12.22; Cu93 7.29 2.63 11.92; Cu94 9.44 3.76 12.21; Cu97 7.23 0.05 12.16; Cu98 9.54 1.26 12.16; Cu102 9.43 -1.28 12.24; Ru169 6.88 1.57 14.24; O170 8.19 2.81 13.64; O171 8.73 0.06 13.42; O172 6.78 0.51 15.56; O173 5.33 2.51 13.78"}, "notes_on_the_results": {"doubts": ["The search moved inhibitors by up to 2.6 Å across the face, and the energies include that. No barrier to those moves was calculated, so the layer may block more than this shows."]}}], "not_searched": ["No further reaction was searched, since in the learned potential the precursor reacts freely with the face itself."], "note_on_the_rates": "The bound precursor hardly leaves at these temperatures, so its metal is taken up however slowly it then reacts.", "rates": {"celsius": [150, 250, 350], "gas_pressure_Pa": 10, "log10_collisions_with_a_site_per_second": [4.3, 4.3, 4.2], "the_whole_molecule": {"vibrations": "estimated", "entropy_of_adsorption_J_per_mol_K_at_250_C_and_1_bar": -172, "desorption": {"log10_prefactor_per_second_at_250_C": 17.0, "arrhenius_activation_energy_eV_at_250_C": {"r²SCAN+rVV10": 3.47, "rev-vdW-DF2": 2.52, "optB88-vdW": 2.8}, "log10_rate_constant_per_second": {"r²SCAN+rVV10": [-24.3, -16.4, -11.0], "rev-vdW-DF2": [-13.0, -7.3, -3.4], "optB88-vdW": [-16.4, -10.0, -5.6], "spread": [11.3, 9.1, 7.6]}}, "log10_share_of_sites_taken_if_it_did_not_react": {"r²SCAN+rVV10": [0.0, 0.0, 0.0], "rev-vdW-DF2": [0.0, 0.0, 0.0], "optB88-vdW": [0.0, 0.0, 0.0], "spread": [0.0, 0.0, 0.0]}}, "reactions": [{"equation": "RuO₄ → RuO₃* + O*", "note": "By r²SCAN+rVV10 at 150 °C its product mostly falls back, so its rate rests on the assumed further step, and would be higher if that is quicker.", "vibrations": "from the clean face and estimated", "over_its_transition_state_from_the_bound_molecule": {"log10_prefactor_per_second_at_250_C": 13.2, "arrhenius_activation_energy_eV_at_250_C": {"r²SCAN+rVV10": 0.56, "rev-vdW-DF2": 0.61, "optB88-vdW": 0.67}, "log10_rate_constant_per_second": {"r²SCAN+rVV10": [6.5, 7.8, 8.7], "rev-vdW-DF2": [5.9, 7.3, 8.3], "optB88-vdW": [5.2, 6.7, 7.7], "spread": [1.3, 1.1, 1.0]}}, "log10_reverse_rate_constant_per_second": {"r²SCAN+rVV10": [9.9, 10.4, 10.7], "rev-vdW-DF2": [9.8, 10.3, 10.7], "optB88-vdW": [9.7, 10.2, 10.6], "spread": [0.2, 0.2, 0.1]}, "log10_rate_of_first_reaching_its_product_per_site_per_second": {"r²SCAN+rVV10": [4.3, 4.3, 4.2], "rev-vdW-DF2": [4.3, 4.3, 4.2], "optB88-vdW": [4.2, 4.3, 4.2], "spread": [0.1, 0.0, 0.0]}, "log10_rate_per_site_per_second": {"r²SCAN+rVV10": [-3.4, -2.6, -2.1], "rev-vdW-DF2": [-3.9, -3.0, -2.4], "optB88-vdW": [-4.5, -3.5, -2.8], "spread": [1.1, 0.9, 0.7]}}]}}, "on_the_layer_with_one_molecule_missing": {"the_layer_alone": {"room_above_the_roomiest_site_Å": 3.1, "work_function_eV": 3.4, "dipole_e_Å": 1.29}, "binding": {"value": {"quantity": "adsorption energy of the whole precursor, which is negative where it binds", "eV": {"r²SCAN+rVV10": -3.48, "optB88-vdW": -2.64, "rev-vdW-DF2": -2.44}, "agreement": "The slab's 3 methods with dispersion agree on the sign, and span 1.04 eV, or 30% of r²SCAN+rVV10's value."}, "held_by": "bonding of its O to the face's Cu and bonding of its Ru to the face's Cu", "shortest_distances_Å": {"its O to the face's Cu": 1.94}, "height_of_its_Ru_above_the_undisturbed_layer's_highest_heavy_atom_Å": -1.0, "bader_charge_of_the_bound_molecule_e": -2.13}, "reactions": [{"sort": "scission of its Ru–O bond", "equation": "RuO₄ → RuO₃* + O*", "outcome": "DFT converged a saddle, which in the learned potential leads from the whole precursor to the products. On the way in between the inhibitors, the potential found no hump that lay above both its own top of the reaction and a level 1.1 eV under the gas.", "values": [{"quantity": "energy of the saddle, from the layer and the gas apart", "eV": {"r²SCAN+rVV10": -3.47, "optB88-vdW": -2.54, "rev-vdW-DF2": -2.36}, "agreement": "The slab's 3 methods with dispersion agree on the sign, and span 1.11 eV, or 32% of r²SCAN+rVV10's value."}, {"quantity": "barrier, from the bound precursor to the saddle", "eV": {"r²SCAN+rVV10": 0.01, "optB88-vdW": 0.1, "rev-vdW-DF2": 0.08}, "agreement": "The slab's 3 methods with dispersion span 0.09 eV."}, {"quantity": "that top less the same reaction's on the clean face, each from its own reactants apart, in its own cell and at its own best site, which needn't be the same one", "eV": {"r²SCAN+rVV10": -0.66, "optB88-vdW": -0.64, "rev-vdW-DF2": -0.57}, "agreement": "The slab's 3 methods with dispersion agree on the sign, and span 0.09 eV, or 14% of r²SCAN+rVV10's value."}, {"quantity": "reaction energy with all the products on the surface, from the layer and the gas apart", "eV": {"r²SCAN+rVV10": -3.55, "optB88-vdW": -2.69, "rev-vdW-DF2": -2.52}, "agreement": "The slab's 3 methods with dispersion agree on the sign, and span 1.03 eV, or 29% of r²SCAN+rVV10's value."}], "states": [{"state": "the reaction's top", "energy_eV": -3.47, "lengths_Å": {"Ru154–O156": 2.55, "Ru154–Cu103": 2.59, "O156–Cu94": 1.88}, "height_of_its_Ru_above_the_undisturbed_layer's_highest_heavy_atom_Å": -1.4, "bonded_neighbours_Å": {"Cu94": "O156 1.88, 9 Cu at 2.46 to 2.63", "Cu103": "O155 1.96, 9 Cu at 2.34 to 2.66, Ru154 2.59", "Ru154": "O157 1.69, O158 1.88, O155 1.92, Cu83 2.56, Cu103 2.59, Cu86 2.75", "O156": "Cu94 1.88, Cu98 1.92, Cu83 1.94"}, "bader_charges_e": {"Cu94": 0.24, "Cu103": 0.2, "Ru154": 1.42, "O156": -1.05}, "moments_muB": {"cell": 1.29, "Cu94": 0.0, "Cu103": 0.01, "Ru154": 0.83, "O156": 0.03}, "work_function_eV": 3.86, "dipole_e_Å": 0.89}, {"state": "the products on the surface", "energy_eV": -3.55, "lengths_Å": {"Ru154–O156": 3.28, "Ru154–Cu103": 2.71, "O156–Cu94": 1.86}, "height_of_its_Ru_above_the_undisturbed_layer's_highest_heavy_atom_Å": -1.3, "bonded_neighbours_Å": {"Cu94": "O156 1.86, 9 Cu at 2.45 to 2.69", "Cu103": "O155 1.94, 9 Cu at 2.45 to 2.68, Ru154 2.71", "Ru154": "O157 1.68, O155 1.78, O158 1.92, Cu86 2.53, Cu103 2.71, Cu83 2.77", "O156": "Cu94 1.86, Cu98 1.87, Cu83 1.92"}, "bader_charges_e": {"Cu94": 0.25, "Cu103": 0.21, "Ru154": 1.4, "O156": -1.04}, "moments_muB": {"cell": 0.44, "Cu94": 0.0, "Cu103": 0.0, "Ru154": 0.28, "O156": 0.0}, "work_function_eV": 3.86, "dipole_e_Å": 0.89}], "positions_Å": {"the reaction's top": "Cu83 11.65 2.50 12.16; Cu86 13.85 1.21 12.22; Cu90 13.87 -1.27 12.23; Cu94 9.40 3.85 12.21; Cu98 9.36 1.23 12.25; Cu102 9.44 -1.29 12.21; Cu103 11.63 -0.12 11.93; Ru154 11.97 1.02 14.22; O155 10.58 -0.14 13.58; O156 10.14 2.57 13.37; O157 12.10 2.13 15.50; O158 13.48 0.00 13.76"}}], "not_searched": ["No further reaction was searched, since in the learned potential the precursor reacts freely with the face itself."], "note_on_the_rates": "The bound precursor hardly leaves at these temperatures, so its metal is taken up however slowly it then reacts.", "rates": {"celsius": [150, 250, 350], "gas_pressure_Pa": 10, "log10_collisions_with_a_site_per_second": [4.3, 4.3, 4.2], "the_whole_molecule": {"vibrations": "estimated", "entropy_of_adsorption_J_per_mol_K_at_250_C_and_1_bar": -172, "desorption": {"log10_prefactor_per_second_at_250_C": 17.0, "arrhenius_activation_energy_eV_at_250_C": {"r²SCAN+rVV10": 3.47, "rev-vdW-DF2": 2.43, "optB88-vdW": 2.63}, "log10_rate_constant_per_second": {"r²SCAN+rVV10": [-24.4, -16.4, -11.1], "rev-vdW-DF2": [-11.9, -6.4, -2.6], "optB88-vdW": [-14.3, -8.3, -4.3], "spread": [12.5, 10.0, 8.5]}}, "log10_share_of_sites_taken_if_it_did_not_react": {"r²SCAN+rVV10": [0.0, 0.0, 0.0], "rev-vdW-DF2": [0.0, 0.0, 0.0], "optB88-vdW": [0.0, 0.0, 0.0], "spread": [0.0, 0.0, 0.0]}}, "reactions": [{"equation": "RuO₄ → RuO₃* + O*", "note": "By r²SCAN+rVV10 at 150 °C its product mostly falls back, so its rate rests on the assumed further step, and would be higher if that is quicker, as when its parts move apart on the metal or one of them desorbs.", "vibrations": "from the clean face and estimated", "over_its_transition_state_from_the_bound_molecule": {"log10_prefactor_per_second_at_250_C": 13.2, "arrhenius_activation_energy_eV_at_250_C": {"r²SCAN+rVV10": 0.06, "rev-vdW-DF2": 0.12, "optB88-vdW": 0.15}, "log10_rate_constant_per_second": {"r²SCAN+rVV10": [12.5, 12.6, 12.7], "rev-vdW-DF2": [11.8, 12.0, 12.2], "optB88-vdW": [11.4, 11.8, 12.0], "spread": [1.1, 0.8, 0.7]}}, "log10_reverse_rate_constant_per_second": {"r²SCAN+rVV10": [11.5, 11.7, 11.8], "rev-vdW-DF2": [10.6, 10.9, 11.2], "optB88-vdW": [10.6, 11.0, 11.2], "spread": [0.9, 0.8, 0.6]}, "log10_rate_of_first_reaching_its_product_per_site_per_second": {"r²SCAN+rVV10": [4.3, 4.3, 4.2], "rev-vdW-DF2": [4.3, 4.3, 4.2], "optB88-vdW": [4.3, 4.3, 4.2], "spread": [0.0, 0.0, 0.0]}, "log10_rate_per_site_per_second": {"r²SCAN+rVV10": [1.0, 0.9, 0.9], "rev-vdW-DF2": [1.2, 1.1, 1.0], "optB88-vdW": [0.8, 0.8, 0.8], "spread": [0.4, 0.3, 0.2]}}]}}, "run_times": ["annealing of the layer with the learned potential PET-MAD and D3(BJ), 2 runs (153 to 168 atoms): 772 to 886 s each on 16 vCPUs (AMD EPYC).", "search for the precursor's poses on the layer with the learned potential PET-MAD and D3(BJ), 2 runs (158 to 173 atoms): 677 to 732 s each on 16 vCPUs (AMD EPYC).", "search for the precursor's reaction in the layer with the learned potential PET-MAD and D3(BJ), 2 runs (158 to 173 atoms): 2,450 to 3,208 s each on 16 vCPUs (AMD EPYC, Intel Xeon).", "r²SCAN+rVV10 relaxation of a molecule in the DFT code, with the learned potential PET-MAD choosing the steps (5 atoms): 27 s on 8 vCPUs (AMD EPYC).", "r²SCAN+rVV10 single point of a molecule in the DFT code, with a search for lower electronic states (5 atoms): 35 s on 8 vCPUs (AMD EPYC).", "r²SCAN+rVV10 relaxation, with the learned potential PET-MAD choosing the steps, 10 runs (153 to 173 atoms): 67 to 1,877 s each on 16 vCPUs (AMD EPYC, Intel Xeon).", "anneals by molecular dynamics, and relaxations with a learned potential, and not DFT, 4 runs (158 to 173 atoms): 152 to 208 s each on one shared H100.", "r²SCAN+rVV10 single point, with a search for lower electronic states, 8 runs (153 to 173 atoms): 886 to 11,548 s each on 16 vCPUs (AMD EPYC, Intel Xeon).", "r²SCAN+rVV10 search for a saddle in the DFT code, with the learned potential PET-MAD choosing the steps, 3 runs (158 to 173 atoms): 296 to 665 s each on 16 vCPUs (AMD EPYC, Intel Xeon).", "r²SCAN+rVV10 search for a saddle in the DFT code, with the learned potential PET-MAD choosing the steps, 2 runs (158 to 173 atoms): 1,175 to 1,183 s each on 32 vCPUs (AMD EPYC).", "r²SCAN+rVV10 single point, with a search for lower electronic states, 3 runs (158 to 173 atoms): 649 to 1,067 s each on 32 vCPUs (AMD EPYC, Intel Xeon).", "r²SCAN+rVV10 relaxation, with the learned potential PET-MAD choosing the steps (173 atoms): 967 s on 32 vCPUs (AMD EPYC).", "rev-vdW-DF2 single point, with a search for lower electronic states, 4 runs (153 to 173 atoms): 617 to 1,131 s each on 16 vCPUs (AMD EPYC, Intel Xeon).", "optB88-vdW single point, with a search for lower electronic states, 4 runs (153 to 173 atoms): 473 to 1,749 s each on 16 vCPUs (AMD EPYC, Intel Xeon).", "rev-vdW-DF2 single point of a molecule in the DFT code, with a search for lower electronic states (5 atoms): 14 s on 8 vCPUs (AMD EPYC).", "optB88-vdW single point of a molecule in the DFT code, with a search for lower electronic states (5 atoms): 13 s on 8 vCPUs (AMD EPYC).", "rev-vdW-DF2 single point, with a search for lower electronic states, 4 runs (158 to 173 atoms): 562 to 3,267 s each on 32 vCPUs (AMD EPYC, Intel Xeon).", "optB88-vdW single point, with a search for lower electronic states, 4 runs (158 to 173 atoms): 570 to 2,535 s each on 32 vCPUs (AMD EPYC, Intel Xeon)."]}